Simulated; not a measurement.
{"formula": "Sr2NiAsO6", "space_group": "Fm-3m", "property": "optical response and colour of a metal", "method": {"name": "r²SCAN+U (U = 2.4 eV on Ni)", "program": "dft", "known_error": "In our tests on 21 metals, its reflectance near 633 nm missed the measured one by 4 percentage points in the median, but by 19 to 28 in copper, TiN and AuAl₂, and in an earlier test by 38 in VN."}, "notes": ["The spectrum is that of independent particles, without local fields or spin–orbit coupling. The free electrons' damping isn't calculated, but taken as 0.1 eV. The transitions between bands are smeared by 0.1 eV, and their lifetimes, which would smooth peaks and dips, are left out.", "A reflectance is a flat surface's at normal incidence, and the colour is that of its mirror reflection in daylight. They and ε are means over polarisations. The film is free-standing and has that mean ε, and the sunlight is AM1.5G. The sphere is far smaller than the wavelength, and a value for a range is a mean over photon energy.", "These are the figures of the magnetic order that is given, and can change much with that order. The plasma energy and colour can be far off if the moments are false.", "The lowest plasmon is taken as the first energy at which ε₁ rises through zero with an ε₂ under 2, or under 5 if that zero is sharp. The strongest peak of energy loss can lie far higher.", "The remaining notes are on the crystal's structure and ground state.", "r²SCAN+U can choose the wrong magnetic order, or give one to a crystal that really has none."], "caution": "The crystal's structure or ground state is in some doubt; see the notes after the results.", "values": {"unscreened_plasma_energy_of_free_electrons_eV": 1.38, "lowest_plasmon_eV": 1.41, "interband_onset_eV": null, "width_of_clear_window_above_plasmon_eV": 2.6, "reflectance_percent": {"450 nm": 7, "550 nm": 7, "633 nm": 5, "650 nm": 4}, "permittivity_at_633_nm": {"ε1": 2.3, "ε2": 0.26}, "interband_ε2": {"0.5 eV": 3.8, "0.75 eV": 14, "1 eV": 4.7, "1.25 eV": 0.93, "1.5 eV": 0.25, "2 eV": 0.26, "3 eV": 0.05, "5 eV": 1.1}, "colour_CIELAB": {"L*": 31, "a*": -9, "b*": -3, "C*": 9}, "sunlight_absorbed_by_an_opaque_piece_percent": 79, "daylight_through_a_10_nm_film_percent": 96, "absorption_of_a_small_sphere_in_water_um2_per_um3": {"400 to 700 nm": 1.7, "700 to 1350 nm": 17}, "mean_interband_ε2_from_800_to_2500_nm": 5.1}, "structure": {"cell": {"a": 7.735}, "sites": [["Sr", "8c", 0.25, 0.25, 0.25], ["Ni", "4a", 0, 0, 0], ["As", "4b", 0.5, 0.5, 0.5], ["O", "24e", 0.2642, 0, 0]], "relaxed_in": "r²SCAN+U (U = 2.4 eV on Ni)", "starting_structure": "a guess, made by putting other elements into a known structure and scaling its cell"}, "ground_state": {"method": "r²SCAN+U", "program": "dft", "energy_above_hull_meV_per_atom": 164, "magnetic_order": "ferromagnetic"}, "notes_on_the_results": {"notes": ["The mean ε₁ first rises through zero at 0.53 eV, but with an ε₂ of 5.7 that is too damped to count as a plasmon. The lowest zero that is sharp, or has little loss, is the plasmon at 1.41 eV.", "Up to 8 eV, the mean ε₂ of the transitions between bands has local peaks of 14 at 0.8 eV, 0.73 at 2.6 eV, 1.3 at 4.2 eV and 2.6 at 6.4 eV. It is already over 1 at 0.3 eV, the lowest energy that is looked at, so no onset is given. But it falls under 1 higher up. Counting only energies below 5 eV, it stays there longest from 1.24 eV, and that stretch ends at 4.00 eV. It stays under 1 from the plasmon up to 4.00 eV, which is a clear window of 2.60 eV.", "Between 0.5 and 5 eV, a small sphere of it in water absorbs with its most prominent peak at 1.17 eV, where its cross-section for each volume is 58 μm² per μm³ and ε is −2.7 + 1.8i. The sphere's plasmon needs ε₁ near −3.5 and a small ε₂.", "The remaining notes are on the crystal's structure and ground state.", "The crystal's relaxation began in space group I4/m with 10 atoms in the primitive cell, and ended within 0.03 Å of the higher symmetry of space group Fm-3m.", "The Ni ions lie on a symmetry axis and, by a rough count from the net moment, may have their d level partly filled. Uniform strains that split it led to no clearly lower state, but no run started from a Jahn–Teller distortion that alternates from ion to ion. So r²SCAN+U could have missed a gap that needs such a distortion, or an order of the orbitals or charges.", "The crystal comes out as a metal with its U, which suits insulators: a U favours moments, and an order of charges or orbitals that would open a gap can be missed."]}, "run_times": {"this_property": ["r²SCAN+U single point with independent-particle optics (10 atoms, 9×9×9 k-mesh, 99 bands, k·p interpolation between the k-points, spin-polarised): 52 s on 16 vCPUs (AMD EPYC)."]}}